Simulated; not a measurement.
{"formula": "Ni2Se2BrCl", "space_group": "Pmm2", "property": "phonon spectrum", "method": {"name": "harmonic phonons by finite displacements in r²SCAN+rVV10", "program": "Our DFT code for the forces and phonopy 4.13 for the interpolation, with our own scripts for the force constants and sums", "known_error": "In our tests of r²SCAN, 11 of 136 crystals with a measured structure had an imaginary mode, and in 7 crystals whose lowest mode was at 20i to 73i cm⁻¹, VASP's lay within 9 cm⁻¹ of it."}, "notes": ["The force constants are from frozen waves at 8 distinct wavevectors, on a superlattice that is at least 6 Å across.", "Its magnetic state has less symmetry than its space group, as has any distortion that comes with it, which can split modes, and where it makes two kinds of one named point, the softer is listed.", "The electrons are smeared by 0.15 eV, which weakens any anomaly that comes from the Fermi surface.", "The zone's boundary is listed only where a wave doubles the cell.", "The k-points can move a metal's low modes far: in our tests a denser mesh raised one by half in one metal, and made a large imaginary one real in another.", "The spectrum is that of this magnetic state, and weak moments that the real metal lacks could hide an instability.", "The dispersion's lines are in the reciprocal axes of the conventional cell, and run from Γ up to the wave that doubles the primitive cell. A point with * is interpolated, which is least sure for the lowest branches, and can make a real mode imaginary. On a superlattice under 10 Å across, a low mode with * can be off by half or more, as one was in our test of HfVGe. The moments make some equivalent directions unlike. Each line is only one of those, and its indices don't say which.", "A negative frequency is an imaginary one.", "Wavevectors q are in the reciprocal axes of the conventional cell.", "The remaining notes are on the crystal's structure and ground state.", "Without a U, r²SCAN+rVV10 can turn an insulating oxide or halide with moments into a metal.", "r²SCAN+rVV10 can give a metal moments that are too large, or that the real one lacks, and can choose the wrong order."], "caution": "Some of these results are doubtful; see the notes after them.", "structure": {"cell": {"a": 3.371, "b": 5.071, "c": 7.061}, "sites": [["Ni", "1a", 0, 0, 0], ["Ni", "1d", 0.5, 0.5, 0.2609], ["Se", "1b", 0, 0.5, 0.0317], ["Se", "1c", 0.5, 0, 0.2296], ["Br", "1b", 0, 0.5, 0.5002], ["Cl", "1c", 0.5, 0, 0.7835]], "relaxed_in": "r²SCAN+rVV10", "starting_structure": "a calculated one, made by putting other elements into a structure from the Materials Project or the Crystallography Open Database and relaxing it with the learned potential PET-OMat"}, "values": {"has_imaginary_modes": true, "most_imaginary_frequency_cm-1": -171, "most_imaginary_at": "q = (1/2, 0, 1/2)", "highest_frequency_cm-1": 326, "optical_frequencies_at_gamma_cm-1": [83, 92, 96, 120, 146, 160, 162, 176, 181, 192, 208, 286, 296, 299, 326], "frequencies_at_zone_boundary_cm-1": {"q = (1/2, 0, 1/2)": [-171, -54, 70, 113, 120, 122, 132, 132, 139, 161, 172, 178, 178, 198, 282, 283, 299, 302], "q = (1/2, 0, 0)": [-118, 65, 70, 111, 120, 124, 127, 137, 147, 161, 173, 178, 180, 197, 283, 283, 301, 304], "q = (1/2, 1/2, 1/2)": [-91, 33, 83, 117, 126, 138, 147, 150, 151, 161, 162, 175, 186, 200, 281, 284, 300, 300], "q = (1/2, 1/2, 0)": [-86, 42, 95, 123, 131, 138, 140, 150, 152, 164, 174, 176, 191, 199, 281, 285, 300, 302], "q = (0, 0, 1/2)": [28, 32, 38, 68, 86, 90, 125, 145, 162, 165, 178, 181, 192, 198, 286, 297, 299, 326], "q = (0, 1/2, 1/2)": [38, 47, 65, 73, 91, 96, 99, 121, 145, 176, 177, 182, 188, 216, 283, 296, 298, 325], "q = (0, 1/2, 0)": [51, 52, 65, 73, 79, 93, 103, 113, 145, 176, 177, 186, 190, 217, 283, 296, 298, 326]}, "dispersion_cm-1": {"(ζ, 0, 0)": {"ζ = 0": [0, 0, 0, 83, 92, 96, 120, 146, 160, 162, 176, 181, 192, 208, 286, 296, 299, 326], "ζ = 1/8*": [-38, 25, 29, 83, 90, 93, 120, 152, 161, 163, 179, 186, 190, 209, 284, 293, 296, 322], "ζ = 1/4*": [-77, 55, 57, 84, 86, 109, 119, 151, 157, 167, 174, 183, 198, 208, 280, 289, 294, 312], "ζ = 3/8*": [-106, 68, 69, 96, 108, 115, 132, 143, 145, 161, 172, 179, 189, 206, 281, 284, 298, 305], "ζ = 1/2": [-118, 65, 70, 111, 120, 124, 127, 137, 147, 161, 173, 178, 180, 197, 283, 283, 301, 304]}, "(0, ζ, 0)": {"ζ = 0": [0, 0, 0, 83, 92, 96, 120, 146, 160, 162, 176, 181, 192, 208, 286, 296, 299, 326], "ζ = 1/8*": [14, 19, 25, 81, 90, 94, 116, 146, 161, 165, 176, 181, 187, 211, 285, 296, 298, 326], "ζ = 1/4*": [27, 37, 49, 76, 86, 89, 107, 145, 157, 168, 177, 181, 185, 214, 284, 297, 297, 326], "ζ = 3/8*": [40, 54, 63, 76, 81, 83, 100, 135, 145, 173, 177, 185, 188, 216, 283, 296, 298, 326], "ζ = 1/2": [51, 52, 65, 73, 79, 93, 103, 113, 145, 176, 177, 186, 190, 217, 283, 296, 298, 326]}, "(0, 0, ζ)": {"ζ = 0": [0, 0, 0, 83, 92, 96, 120, 146, 160, 162, 176, 181, 192, 208, 286, 296, 299, 326], "ζ = 1/8*": [10, 11, 13, 81, 91, 95, 121, 146, 161, 162, 177, 181, 192, 207, 286, 296, 299, 326], "ζ = 1/4*": [19, 21, 26, 76, 89, 93, 123, 146, 162, 163, 177, 181, 192, 203, 286, 296, 299, 326], "ζ = 3/8*": [26, 29, 34, 71, 87, 91, 125, 145, 162, 165, 178, 181, 192, 200, 286, 297, 299, 326], "ζ = 1/2": [28, 32, 38, 68, 86, 90, 125, 145, 162, 165, 178, 181, 192, 198, 286, 297, 299, 326]}}, "density_of_states": {"bin_width_cm-1": 20, "percent_of_modes": [0, 3, 5, 6, 7, 7, 8, 8, 15, 9, 6, 0, 0, 0, 16, 4, 2], "percent_imaginary": 4.7}, "mean_frequency_cm-1": null, "zero_point_energy_meV_per_atom": null, "vibrational_entropy_J_per_K_mol_atoms": null, "isochoric_heat_capacity_J_per_K_mol_atoms": null}, "ground_state": {"method": "r²SCAN+rVV10", "program": "our DFT code", "energy_above_hull_meV_per_atom": 109, "magnetic_order": "antiferromagnetic"}, "notes_on_the_results": {"notes": ["The imaginary modes weren't calculated again with more k-points, although too few can make one where the bands are steep.", "There are imaginary modes at 4 of the 8 wavevectors that were calculated. The lowest calculated mode is 171i cm⁻¹ at q = (1/2, 0, 1/2). It has 75% of its kinetic energy on Se and 21% on Cl, and moves the atoms mostly along a. Se moves furthest. So in r²SCAN the crystal would distort at 0 K, but that functional can invent such a mode in a magnetic metal. In our test it gave a stable ferromagnet (hcp Co) a mode of about 250i cm⁻¹ in two codes, where PBEsol has a real one at 266 cm⁻¹.", "The sums over the modes don't count as values, since they need every mode to be real. With every imaginary mode, which is 4.7% of all, taken as a real one of the same size, the sums over the zone give a mean frequency of 167 cm⁻¹, a zero-point energy of 31.0 meV per atom, and at 298 K an entropy of 35.1 and a heat capacity of 23.4 J/(K·mol of atoms). The lowest gap in the spectrum runs from 217 to 279 cm⁻¹.", "The forces are those of its calculated antiferromagnetic order at 0 K."]}, "run_times": {"this_property": ["Our DFT code, r²SCAN+rVV10 single point, 93 runs (spin-polarised): from 30 s (12 atoms, 384 k-points) to 7.6 min (24 atoms, 192 k-points) on 16 vCPUs, summing to 4.6 h.", "phonopy, phonon spectrum and thermal properties from given force constants (6 atoms): 2 s on 4 vCPUs (AMD EPYC).", "phonopy, phonon density of states from given force constants (6 atoms): 1 s on 4 vCPUs (Intel Xeon).", "phonopy, phonon dispersion from given force constants (6 atoms): 1 s on 4 vCPUs (Intel Xeon).", "Together these used 74 vCPU-hours."]}}